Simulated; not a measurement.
{"formula": "CaRhF5", "space_group": "C2/c", "property": "lattice thermal conductivity", "of": {"temperature_K": 300}, "method": {"name": "harmonic phonons by finite displacements in r²SCAN", "program": "Our DFT code for the forces and phonopy 4.13 for the interpolation, with our own scripts for the force constants and sums", "known_error": "In our tests of r²SCAN, 11 of 136 crystals with a measured structure had an imaginary mode, and in 7 crystals whose lowest mode was at 20i to 73i cm⁻¹, VASP's lay within 9 cm⁻¹ of it."}, "notes": ["Wavevectors q are in the reciprocal axes of the conventional cell.", "The remaining notes are on the crystal's structure and ground state.", "In our tests on compounds of Rh, Ir, Pd, Pt or Au with oxygen or a halogen, the gap in r²SCAN was typically 30 to 50% narrower than HSE06's, which may itself be too wide."], "caution": "Some of these results are doubtful; see the notes after them.", "structure": {"cell": {"a": 9.096, "b": 6.588, "c": 7.59, "beta": 114.59}, "sites": [["Ca", "4e", 0, 0.459, 0.25], ["Rh", "4a", 0, 0, 0], ["F", "4e", 0, 0.0925, 0.25], ["F", "8f", 0.0124, 0.2981, 0.9713], ["F", "8f", 0.2356, 0.0254, 0.6226]], "relaxed_in": "r²SCAN", "starting_structure": "a calculated one from the Alexandria database"}, "values": {"conductivity_W_per_m_K": null}, "ground_state": {"method": "r²SCAN", "program": "our DFT code", "energy_above_hull_meV_per_atom": 33, "magnetic_order": "none"}, "notes_on_the_results": {"notes": ["No conductivity was calculated, since the Boltzmann equation needs every phonon to be real.", "There are imaginary modes at 3 of the 6 wavevectors that were calculated. The lowest calculated mode is 47i cm⁻¹ at q = (1/2, 1/2, 0). It has 100% of its kinetic energy on F. F moves furthest. So the crystal would distort at 0 K, unless zero-point motion prevents it. Heat can make such a structure stable, which harmonic phonons can't show."]}, "run_times": {"this_property": ["Our DFT code, r²SCAN single point (14 atoms, 128 k-points): 19 s on 4 vCPUs (AMD EPYC).", "Our DFT code, r²SCAN single point, 107 runs: from 9 s (14 atoms, 128 k-points) to 25 s (28 atoms, 64 k-points) on 16 vCPUs, summing to 32 min.", "Our DFT code, r²SCAN DFPT permittivity and Born charges with their ground state (14 atoms, 128 k-points, further k-points of its own for the field's response): 54 s on 16 vCPUs (AMD EPYC).", "phonopy, phonon spectrum and thermal properties from given force constants (14 atoms): 4 s on 4 vCPUs (AMD EPYC).", "phonopy, phonon density of states from given force constants (14 atoms): 3 s on 4 vCPUs (AMD EPYC).", "Together these used 8.9 vCPU-hours."]}}